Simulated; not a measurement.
{"formula": "RhPd4Au", "space_group": "C2/m", "property": "relaxed structure and formation energy", "method": {"name": "r²SCAN", "program": "dft", "known_error": "On alloys and other crystals with few anions or none in our tests, it missed measured formation enthalpies by 0.05 eV per atom and volumes by 1.5% on average. Its competing phases and elements may have used any of our builds. Put on one zero, their energies agreed within 0.13 meV per atom in nine of ten, but about one magnetic run in fifty ended in another state."}, "notes": ["A learned potential took the relaxation's first steps, and DFT finished it. No distortion of lower symmetry was looked for, except any that an order of spins or orbitals brings, so the crystal may be unstable against one.", "The values with spin–orbit coupling rest on a further run, with no atom moved and the spins started along c. All the others leave it out.", "The hull is built from a list of measured and predicted phases of these elements, in the same method. Most of those were relaxed by a learned potential and then loosely by DFT, which in a few left the potential's cell as it was.", "In our tests the cohesive energies of 22 transition metals missed by 0.4 eV per atom on average, and a compound carries its elements' errors in proportion.", "The states at the Fermi level are averaged over about 0.1 eV.", "A label such as Pd1 counts that element's sites, in the structure's order.", "The formation energy is relative to fcc Rh, fcc Pd (ferromagnetic in r²SCAN, unlike the real metal; the moments lower that metal by about 10 meV per Pd atom) and fcc Au.", "Our list of phases has no other structure of this formula, so none was compared.", "The magnetic orders were compared without spin–orbit coupling, which is strong on Rh, and can change which is lowest.", "r²SCAN can give a metal moments that are too large, or that the real one lacks, and can choose the wrong order."], "values": {"formation_energy_eV_per_atom": 0.031, "energy_above_hull_meV_per_atom": 68, "cohesive_energy_eV_per_atom": 4.18, "band_gap_eV": 0.0, "states_at_fermi_level_per_eV_per_atom": 0.97, "unenhanced_sommerfeld_coefficient_mJ_per_K2_per_mol_of_atoms": 2.28, "density_g_per_cm3": 13.18, "volume_Å3_per_atom": 15.24, "magnetic_order": "ferromagnetic", "kind_of_order_is_decided_in_this_method": true, "net_moment_μB_per_formula_unit": 2.7, "formation_energy_with_spin_orbit_eV_per_atom": 0.025, "band_gap_with_spin_orbit_eV": 0.0, "states_at_fermi_level_with_spin_orbit_per_eV_per_atom": 1.02, "dimensions_of_bonding": 3, "is_polar": false, "nearest_neighbours_Å": {"Rh–Rh": 2.7, "Pd–Pd": 2.72, "Pd–Au": 2.77}, "neighbours": {"Rh": "1 Rh at 2.70 Å, 9 Pd at 2.76 to 2.81 Å and 2 Au at 2.78 Å [cuboctahedron]", "Pd1": "8 Pd at 2.72 to 2.85 Å, 2 Au at 2.78 Å and 2 Rh at 2.78 Å [cuboctahedron]", "Pd2": "10 Pd (4 at 2.76, 2 at 2.78 and 4 at 2.81 Å), 1 Rh at 2.77 Å and 1 Au at 2.79 Å [cuboctahedron]", "Pd3": "6 Pd at 2.76 to 2.81 Å, 3 Rh (2 at 2.76 and 1 at 2.81 Å) and 3 Au (1 at 2.77, 1 at 2.80 and 1 at 2.81 Å) [cuboctahedron]", "Au": "9 Pd at 2.77 to 2.81 Å, 2 Rh at 2.78 Å and 1 Au at 2.83 Å [cuboctahedron]"}, "lowest_mixture_of_other_formulas": [{"formula": "Pd3Au", "space_group": "Pm-3m", "share_of_atoms": 0.667, "formation_energy_eV_per_atom": -0.055, "structure_is_from": "the Materials Project"}, {"formula": "Pd", "share_of_atoms": 0.167}, {"formula": "Rh", "share_of_atoms": 0.167}], "energy_above_that_mixture_meV_per_atom": 68}, "structure": {"cell": {"a": 9.649, "b": 5.565, "c": 6.81, "beta": 90.16}, "sites": [["Rh", "4i", 0.0806, 0, 0.6628], ["Pd", "4g", 0, 0.2442, 0], ["Pd", "4i", 0.2484, 0, 0.9937], ["Pd", "8j", 0.167, 0.248, 0.3336], ["Au", "4i", 0.416, 0, 0.329]], "relaxed_in": "r²SCAN", "before_relaxation": {"source": "a calculated one from the Alexandria database", "space_group": "C2/m", "cell": {"a": 9.722, "b": 5.615, "c": 6.849, "beta": 90.12}, "sites": [["Rh", "4i", 0.0803, 0, 0.6594], ["Pd", "4g", 0, 0.2437, 0], ["Pd", "4i", 0.2478, 0, 0.9899], ["Pd", "8j", 0.1672, 0.2478, 0.3336], ["Au", "4i", 0.4161, 0, 0.3276]]}}, "run_times": {"relaxation_and_ground_state": ["The learned potential PET-MAD, first guess at the structure, which DFT may not use (12 atoms): 11 s on 4 vCPUs (Intel Xeon).", "r²SCAN single point, 2 runs (12 atoms): 30 s (48 k-points, spin-polarised) and 40 s (180 k-points, light settings) on 4 vCPUs (Intel Xeon).", "r²SCAN single point, 20 runs (spin-polarised): from 7 s (12 atoms, 180 k-points, light settings) to 2.2 min (48 atoms, 64 k-points, light settings) on 16 vCPUs, summing to 17 min.", "r²SCAN relaxation, 4 runs (spin-polarised): from 43 s (24 atoms, 120 k-points, 4 steps) to 2.4 min (24 atoms, 252 k-points, 4 steps) on 16 vCPUs (Intel Xeon), summing to 5.0 min.", "r²SCAN single point with band energies (12 atoms, 486 k-points, bands at 320 k-points, spin-polarised): 1.8 min on 16 vCPUs (Intel Xeon).", "r²SCAN single point with density of states (12 atoms, 135 k-points, 1,080-point k-mesh for the density of states, spin-polarised): 1.9 min on 16 vCPUs (Intel Xeon).", "r²SCAN+SOC single point with density of states (12 atoms, 135 k-points, 1,080-point k-mesh for the density of states): 2.3 min on 16 vCPUs (Intel Xeon).", "Together these used 7.6 vCPU-hours."]}}